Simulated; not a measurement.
{"formula": "CaPdNpO6", "space_group": "P-31c", "property": "band gap", "method": {"name": "HSE06, without phonons or spin–orbit coupling", "program": "dft", "known_error": "We have no test on such magnets, and in our tests on four magnetic dioxides of actinides HSE06 missed the measured gap by 0.3 eV on average."}, "notes": ["The least direct gap is taken within one spin.", "Spin–orbit coupling, which is left out, splits a partly filled f shell, and may change this gap markedly.", "The remaining notes are on the crystal's structure and ground state.", "A partly filled 5f shell has several states in r²SCAN, and a calculation can end in one that is up to 0.1 eV per atom above the lowest, with another gap and another ranking of the magnetic orders.", "The ground state's moments on neptunium are the spins alone, without the orbital moments that spin–orbit coupling brings. The real moments on neptunium, and their order, may be quite different, or they may vanish.", "r²SCAN puts the filled 5f levels of neptunium too high and the empty ones too low, so the real gap may be much wider than r²SCAN's, as it was by 1.5 to 2 eV in our tests of three dioxides.", "r²SCAN can choose the wrong magnetic order, or give one to a crystal that really has none."], "caution": "The crystal's structure or ground state is in some doubt; see the notes after the results.", "values": {"band_gap_eV": 3.06, "gap_type": "indirect, but nearly direct", "valence_top_at": "Γ", "conduction_bottom_at": "M", "least_direct_gap_eV": 3.09, "least_direct_gap_at": "Γ", "band_gap_with_spin_orbit_eV": null}, "structure": {"cell": {"a": 5.288, "c": 10.188}, "sites": [["Ca", "2b", 0, 0, 0], ["Pd", "2c", "1/3", "2/3", 0.25], ["Np", "2d", "2/3", "1/3", 0.25], ["O", "12i", 0.0086, 0.3597, 0.1409]], "relaxed_in": "r²SCAN", "starting_structure": "a calculated one from the Alexandria database"}, "ground_state": {"method": "r²SCAN", "program": "dft", "energy_above_hull_meV_per_atom": 31, "band_gap_eV": 1.54, "band_gap_with_spin_orbit_eV": 1.4, "magnetic_order": "ferromagnetic", "kind_of_order_is_decided_in_this_method": false}, "notes_on_the_results": {"notes": ["Both edges belong to the majority spin.", "HSE06 with spin–orbit coupling isn't set up here for magnets. The change that the coupling makes in r²SCAN would leave a gap of 2.92 eV, but what it does to this partly filled shell there needn't hold in HSE06.", "The remaining notes are on the crystal's structure and ground state.", "The magnetic order is undecided, since the lowest states are too close to rank with confidence."]}, "run_times": {"this_property": ["HSE06 single point with band energies, 2 runs (18 atoms, 32 k-points, bands at 1 k-point, spin-polarised): 87 to 95 s each on 16 vCPUs.", "PBEsol+U single point, 2 runs (18 atoms, 12 k-points, spin-polarised): 6 to 19 s each on 4 vCPUs.", "PBEsol+U search for the lowest filling of the orbitals (18 atoms, 12 k-points, spin-polarised, light settings): 3.6 min on 4 vCPUs (Intel Xeon).", "Together these used 65 vCPU-minutes."]}}